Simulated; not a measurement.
{"formula": "Sr2CrZrO6", "space_group": "I4/m", "property": "relaxed structure and formation energy", "method": {"name": "r²SCAN+U (U = 1 eV on Cr)", "program": "dft", "known_error": "On oxides and halides with a U in our tests, it missed measured formation enthalpies by 0.03 eV per atom and volumes by 1% on average. Its competing phases and elements may have used one too. Put on one zero, their energies agreed within 0.13 meV per atom in nine of ten, but about one magnetic run in fifty ended in another state."}, "notes": ["A learned potential took the relaxation's first steps, and DFT finished it. No distortion of lower symmetry was looked for, except any that an order of spins or orbitals brings, so the crystal may be unstable against one.", "The hull is built from a list of measured and predicted phases of these elements, in the same method. Most of those were relaxed by a learned potential and then loosely by DFT, which in a few left the potential's cell as it was.", "The energies of the metals with a U, and of O₂, F₂ and Cl₂, each have a shift that is fitted to measured formation enthalpies.", "A label such as O1 counts that element's sites, in the structure's order.", "Its gap is called direct or indirect in the zone of the magnetic cell, which is twice as large as the crystal's primitive cell and folds its bands.", "r²SCAN+U can choose the wrong magnetic order, or give one to a crystal that really has none.", "With a U, an order of the d orbitals can distort a crystal far more than it really does."], "caution": "Some of these results are doubtful; see the notes after them.", "values": {"formation_energy_eV_per_atom": -3.148, "energy_above_hull_meV_per_atom": 25, "band_gap_eV": 0.45, "gap_is_direct": true, "least_direct_gap_eV": 0.45, "density_g_per_cm3": 5.51, "volume_Å3_per_atom": 12.5, "magnetic_order": "antiferromagnetic", "kind_of_order_is_decided_in_this_method": true, "net_moment_μB_per_formula_unit": 0.0, "dimensions_of_bonding": 3, "is_polar": false, "nearest_neighbours_Å": {"Cr–O": 1.89, "Zr–O": 2.07, "Sr–O": 2.63}, "neighbours": {"Sr": "12 O (4 at 2.63, 4 at 2.78 and 4 at 3.03 Å) [SrO₁₂ cuboctahedron]", "Cr": "6 O (4 at 1.89 and 2 at 1.98 Å) [CrO₆ octahedron]", "Zr": "6 O (2 at 2.07 and 4 at 2.08 Å) [ZrO₆ octahedron]", "O1": "1 Cr at 1.98 Å, 1 Zr at 2.07 Å (Cr–O–Zr 180°) and 4 Sr at 2.78 Å", "O2": "1 Cr at 1.89 Å, 1 Zr at 2.08 Å (Cr–O–Zr 163°) and 4 Sr (2 at 2.63 and 2 at 3.03 Å)"}, "shortest_distances_of_other_pairs_Å": {"Sr–Cr": 3.44, "Sr–Zr": 3.44, "Sr–Sr": 3.93, "Cr–Zr": 3.93}, "lowest_mixture_of_other_formulas": [{"formula": "SrZrO3", "space_group": "Pnma", "share_of_atoms": 0.5, "formation_energy_eV_per_atom": -3.681, "structure_is_from": "the Materials Project"}, {"formula": "Sr3Cr2O8", "space_group": "C2", "share_of_atoms": 0.325, "formation_energy_eV_per_atom": -2.668, "structure_is_from": "the Materials Project"}, {"formula": "SrCr2O4", "space_group": "Pmmn", "share_of_atoms": 0.175, "formation_energy_eV_per_atom": -2.66, "structure_is_from": "the Materials Project"}], "energy_above_that_mixture_meV_per_atom": 25}, "structure": {"cell": {"a": 5.556, "c": 8.095}, "sites": [["Sr", "4d", 0, 0.5, 0.25], ["Cr", "2a", 0, 0, 0], ["Zr", "2b", 0, 0, 0.5], ["O", "4e", 0, 0, 0.2442], ["O", "8h", 0.201, 0.2748, 0]], "relaxed_in": "r²SCAN+U (U = 1 eV on Cr)", "before_relaxation": {"source": "a calculated one from the Materials Project", "space_group": "I4/mmm", "cell": {"a": 5.717, "c": 8.008}, "sites": [["Sr", "4d", 0, 0.5, 0.25], ["Cr", "2a", 0, 0, 0], ["Zr", "2b", 0, 0, 0.5], ["O", "4e", 0, 0, 0.2384], ["O", "8h", 0.2414, 0.2414, 0]]}}, "notes_on_the_results": {"notes": ["The crystal's relaxation began in space group I4/mmm with 10 atoms in the primitive cell, and didn't keep that symmetry.", "Through its 12 O, Sr shares faces with 6 Sr, 4 Cr and 4 Zr, and corners with 12 Sr. Through its 6 O, Cr shares faces with 8 Sr, and corners with 6 Zr. Through its 6 O, Zr shares faces with 8 Sr, and corners with 6 Cr.", "The formation energy is relative to fcc Sr (ferromagnetic in r²SCAN, unlike the real metal; the moments lower that metal by about 8 meV per Sr atom), Cr's fitted energy, ω-Zr (not its usual form) and O₂'s fitted energy.", "Another structure of this formula, one from the Materials Project in space group I4/mmm, lies 4 meV per atom above the crystal, which counts as a tie, and has nearly the same volume.", "Against the structure on which the magnetic orders were first compared, the lowest one's relaxation strains the crystal by up to 1.6% and shifts atoms by up to 0.21 Å.", "Occupations of the d shells' natural orbitals, out of 1 for each spin, with U = 1 eV on Cr: Cr, majority 0.97 × 2, 0.43, 0.35, 0.32 and minority 0.34, 0.32, 0.20, 0.15 × 2.", "The electrons with a U may settle in several states, and this is the lowest that a search found in this cell. The orbitals with a U have less symmetry than the starting structure, and the atoms were free to follow.", "In our tests on oxides of tetravalent or pentavalent Cr, so narrow a gap in r²SCAN with a U was typically a quarter of HSE06's. So it may be several times too narrow, though the only one that we could set against measurement was too wide."]}, "run_times": {"relaxation_and_ground_state": ["r²SCAN+U single point (10 atoms, 75 k-points, spin-polarised): 13 s on 4 vCPUs (AMD EPYC).", "r²SCAN+U search for the lowest filling of the orbitals, 4 runs (spin-polarised, light settings): from 16 s (20 atoms, 12 k-points) to 2.1 min (10 atoms, 3×3×3 k-mesh) on 4 vCPUs (AMD EPYC), summing to 5.6 min.", "r²SCAN+U single point, 21 runs: from 11 s (10 atoms, 6×6×6 k-mesh, light settings) to 87 s (10 atoms, 4×4×4 k-mesh, spin-polarised) on 4 vCPUs (AMD EPYC), summing to 8.1 min.", "r²SCAN+U single point, 25 runs (spin-polarised): from 9 s (10 atoms, 150 k-points, light settings) to 66 s (40 atoms, 72 k-points, light settings) on 16 vCPUs (AMD EPYC), summing to 8.7 min.", "r²SCAN+U relaxation, 10 runs (spin-polarised): from 20 s (10 atoms, 392 k-points, 2 steps) to 2.6 min (20 atoms, 420 k-points, 6 steps) on 16 vCPUs (AMD EPYC), summing to 9.3 min.", "r²SCAN+U single point with band energies, 3 runs (20 atoms, 420 k-points, spin-polarised): from 47 s (bands at 15 k-points) to 97 s (bands at 275 k-points) on 16 vCPUs (AMD EPYC), summing to 3.3 min.", "Together these used 6.6 vCPU-hours."]}}